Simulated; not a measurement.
{"material": "amorphous Zn₆₂Al₃₈ oxide", "nominal_atomic_percent": {"Al": 17.35, "O": 54.34, "Zn": 28.31}, "how_its_cells_were_made": "The learned potential PET-MAD-S 1.6 cooled 6 melts of about 102 atoms (starting temperature 3000 to 3200 K) at 66 to 71 K/ps, with its pressure corrected to DFT's, to 45% of their starting temperature, and then to 300 K in a few ps. VASP, in r²SCAN+rVV10 without spin, then relaxed each glass's atoms and volume at 0 K. Springs kept the hot anions from pairing. So fast a quench leaves more disorder than a real glass has, and the composition may really crystallise or unmix.", "cell": "Number 3 of 6. One cell's values scatter about the glass's.", "atoms_in_the_cell": {"Al": 18, "O": 56, "Zn": 29}, "structure": {"method": "A learned potential's quench, last relaxed in r²SCAN+rVV10 by our DFT code.", "cubic_cell_side_angstrom": 10.843, "positions_angstrom": {"Al": [[8.21, 7.0, 6.62], [4.5, 0.65, 10.77], [8.15, 10.05, 5.57], [5.16, 5.53, 6.02], [7.33, 0.42, 3.03], [7.18, 9.77, 0.36], [0.43, 1.11, 0.03], [8.81, 4.82, 1.66], [5.52, 0.13, 6.89], [7.19, 8.7, 8.5], [6.28, 3.45, 0.26], [4.57, 9.06, 9.38], [3.03, 3.64, 6.93], [8.13, 1.93, 6.99], [5.97, 5.08, 2.74], [2.89, 0.76, 5.41], [9.42, 2.75, 4.29], [3.02, 1.0, 8.22]], "O": [[1.99, 0.26, 3.96], [10.01, 7.61, 3.45], [5.74, 3.56, 1.93], [7.7, 0.28, 1.32], [7.34, 9.76, 4.02], [8.45, 3.11, 5.71], [2.9, 2.54, 5.53], [6.66, 5.98, 6.86], [5.87, 4.63, 9.9], [8.71, 1.42, 3.39], [5.99, 7.77, 9.57], [7.5, 2.79, 8.35], [1.41, 8.77, 1.79], [0.71, 7.32, 9.83], [0.1, 0.91, 1.78], [0.36, 10.5, 9.91], [2.5, 2.7, 8.34], [10.24, 5.7, 1.18], [10.28, 4.78, 8.85], [5.75, 0.99, 3.43], [7.87, 8.77, 6.72], [1.84, 2.08, 0.14], [2.4, 5.23, 10.75], [5.28, 2.16, 10.44], [3.7, 0.52, 1.49], [3.77, 8.17, 0.03], [3.43, 8.08, 8.34], [9.92, 10.15, 5.21], [4.66, 4.24, 7.09], [5.72, 9.66, 8.01], [7.48, 5.8, 2.22], [9.76, 1.83, 10.31], [5.54, 10.1, 10.7], [10.07, 6.9, 6.7], [7.18, 0.57, 6.3], [4.03, 6.74, 5.45], [8.18, 6.46, 4.89], [8.1, 3.59, 0.54], [0.08, 2.0, 4.78], [1.66, 8.12, 5.26], [4.67, 1.45, 7.62], [5.76, 4.84, 4.47], [2.0, 0.35, 6.9], [3.96, 8.87, 3.17], [9.56, 1.07, 7.5], [8.2, 7.1, 8.51], [4.71, 6.08, 2.02], [2.8, 3.19, 2.76], [9.31, 4.07, 3.17], [2.09, 6.13, 3.14], [2.1, 5.13, 6.92], [4.34, 10.56, 5.62], [0.34, 4.73, 5.06], [3.46, 10.75, 9.51], [7.06, 8.39, 1.44], [8.11, 9.69, 9.67]], "Zn": [[3.36, 9.42, 1.39], [5.2, 10.05, 3.94], [7.51, 4.69, 5.29], [5.56, 3.08, 8.48], [6.55, 6.0, 8.89], [2.71, 6.95, 9.72], [2.04, 9.18, 3.67], [4.54, 2.22, 2.71], [5.53, 7.39, 0.71], [8.08, 7.69, 2.93], [10.08, 7.04, 8.71], [0.84, 8.97, 10.82], [2.06, 1.46, 2.07], [0.19, 0.74, 6.38], [0.17, 5.01, 7.05], [2.52, 3.51, 10.02], [10.69, 0.33, 3.61], [2.95, 4.95, 1.81], [0.41, 5.39, 10.45], [9.87, 5.77, 4.17], [1.92, 6.05, 5.14], [9.43, 0.14, 9.17], [10.56, 8.25, 5.3], [1.54, 3.32, 4.32], [9.0, 3.41, 9.43], [8.97, 1.76, 1.28], [3.08, 8.12, 6.57], [3.88, 7.01, 3.52], [0.57, 7.01, 2.2]]}}, "density": {"method": "The volume that VASP's r²SCAN+rVV10 gave after the learned potential's quench.", "known_error": "It was 4% from the measured density (root mean square) in 45 oxide glasses and dense films.", "g_per_cm3": 4.27}, "thermal_conductivity": {"method": "Calculated by the harmonic theory of Allen and Feldman, in r²SCAN+rVV10 without spin, by our plane-wave PAW DFT code. That relaxed the cell's atoms again at its volume, to 0.003 eV/Å, and found its force constants by perturbation theory, at 500 eV and Γ. They were interpolated to 4×4×4 wavevectors, with the long-ranged forces of the Born charges. A mode's diffusivity sums its couplings to the others by the heat flux, and we gave that sum's delta function a Gaussian's standard deviation of 1.1 meV, which is four spacings of the lower half of the modes. The modes have Bose–Einstein statistics, and the structure is frozen at every temperature. Anharmonicity, the long free paths of sound waves, any electrons' heat and a film's interfaces are left out.", "known_error": "It usually reads low, and it failed its check on films. For about 55 bulk oxide glasses at room temperature, it gave a median 0.8 of the measured value, and 0.65 to 1.1 for eight in ten. About a quarter of those were measured as diffusivities, which we multiplied by our own heat capacities. For 19 oxide and nitride films the median was 0.8 too, but that range was 0.5 to 1.6, and it predicted the changes between one laboratory's films no better than assuming none. In–Zn and In–Ga–Zn oxides read 0.45 to 0.75, and no oxide of Hf or Zr could be checked. Other temperatures are nearly unchecked, and the cold values can be much lower still, as Si₃N₄'s was at 100 K.", "at_300_k_w_per_m_k": 0.785, "along_x_y_and_z_at_300_k_w_per_m_k": [0.76, 0.729, 0.867], "by_temperature_w_per_m_k": {"100 K": 0.419, "150 K": 0.563, "200 K": 0.663, "250 K": 0.734, "300 K": 0.785, "400 K": 0.85, "500 K": 0.886, "600 K": 0.908}}, "dielectric_response": {"method": "Perturbation theory in r²SCAN+rVV10 by our DFT code, on a shifted 2×2×2 mesh, with the ions' part from the harmonic modes at Γ. One soft mode can dominate that part in a cell.", "known_error": "These weren't themselves checked against measurements. In 356 oxide cells both constants were a median 2% above those of a method in VASP, whose static constant erred by about 25% against measured oxides. That one was 1.6 to 1.8 times too high for five of nine films with much La or Zr, and only 0.4 to 0.6 of the four highest measured constants, those of Nb₂O₅, SrTa₂O₆, LaLuO₃ and a bismuth borate.", "electronic_dielectric_constant": 3.34, "static_dielectric_constant": 9.43, "mean_born_charges_e": {"Al": 2.67, "O": -1.91, "Zn": 2.03}}, "run_times": ["r²SCAN+rVV10 relaxation, perturbation theory with a field and Allen–Feldman sums in our DFT code (103 atoms): 637 s on 16 vCPUs (AMD EPYC)."]}